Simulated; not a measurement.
{"material": "amorphous Fe₇₆Si₁₃B₉Zr₂", "nominal_atomic_percent": {"B": 9.0, "Fe": 76.0, "Si": 13.0, "Zr": 2.0}, "how_its_cells_were_made": "The learned potential PET-OMat-S 1.0 cooled 4 melts of about 100 atoms (starting temperature 2500 to 2700 K) at 69 to 75 K/ps, with its pressure corrected to DFT's, to 45% of their starting temperature, and then to 300 K in a few ps. VASP, in r²SCAN at one k-point, with collinear spin from a ferromagnetic start, then relaxed each glass's atoms and volume at 0 K. So fast a quench leaves more disorder than a real glass has, and the composition may really crystallise or unmix.", "cell": "Number 4 of 4. One cell's values scatter about the glass's.", "atoms_in_the_cell": {"B": 10, "Fe": 77, "Si": 13, "Zr": 2}, "structure": {"method": "A learned potential's quench, relaxed in r²SCAN by VASP.", "cubic_cell_side_angstrom": 10.529, "positions_angstrom": {"B": [[3.75, 10.19, 7.13], [6.31, 5.9, 9.92], [6.29, 1.15, 0.41], [7.23, 5.44, 6.45], [2.13, 6.5, 6.67], [6.23, 2.31, 5.86], [10.09, 4.89, 8.31], [10.27, 5.73, 0.87], [9.61, 5.26, 4.37], [7.0, 6.71, 2.61]], "Fe": [[7.2, 3.43, 7.24], [2.99, 9.95, 3.59], [9.92, 1.09, 5.21], [2.88, 6.08, 3.3], [1.94, 10.41, 5.92], [9.75, 7.48, 4.93], [3.53, 1.99, 2.68], [1.52, 2.26, 6.37], [5.81, 8.79, 7.76], [4.41, 10.38, 1.13], [7.12, 7.57, 9.4], [10.3, 1.53, 0.17], [4.95, 9.69, 5.58], [3.71, 5.76, 5.69], [1.63, 8.0, 5.32], [8.09, 7.27, 7.13], [1.08, 5.64, 5.05], [5.43, 2.83, 1.34], [9.35, 4.26, 2.38], [0.3, 7.05, 7.4], [6.85, 0.66, 4.87], [2.0, 6.35, 1.09], [5.4, 5.74, 1.34], [10.38, 9.41, 9.71], [8.2, 0.51, 10.04], [8.36, 8.86, 0.4], [0.42, 9.8, 3.92], [8.02, 1.09, 7.0], [5.61, 5.99, 7.81], [2.37, 2.11, 0.61], [5.83, 4.52, 5.23], [4.41, 1.8, 9.88], [10.11, 9.36, 6.49], [4.01, 1.34, 5.36], [1.46, 0.2, 1.81], [2.39, 9.03, 0.52], [8.28, 9.38, 8.36], [9.37, 4.24, 10.28], [2.91, 3.6, 4.9], [0.2, 6.24, 2.89], [8.09, 2.28, 1.08], [2.82, 1.33, 8.03], [3.98, 8.08, 2.14], [0.14, 3.46, 4.71], [9.47, 10.48, 1.84], [10.5, 0.76, 7.94], [10.52, 7.85, 1.02], [0.65, 2.9, 8.95], [7.77, 6.21, 4.48], [9.53, 6.85, 9.48], [5.04, 4.38, 9.63], [6.26, 8.2, 1.35], [6.11, 9.91, 9.91], [5.88, 7.23, 5.84], [7.48, 9.23, 6.03], [6.48, 8.64, 3.77], [5.61, 0.81, 7.49], [3.83, 9.93, 9.17], [3.61, 7.97, 7.05], [9.35, 5.29, 6.41], [1.77, 9.31, 7.98], [0.07, 2.1, 2.51], [5.32, 6.38, 3.62], [7.9, 5.16, 8.64], [6.59, 2.4, 9.33], [1.8, 3.93, 2.87], [8.13, 3.64, 4.95], [9.75, 3.04, 6.94], [3.1, 5.81, 8.34], [5.84, 2.51, 3.81], [1.4, 4.52, 7.14], [6.97, 4.46, 2.78], [1.07, 5.32, 9.61], [7.04, 0.03, 1.99], [3.35, 4.35, 0.91], [8.65, 8.03, 2.67], [8.19, 6.27, 0.97]], "Si": [[5.12, 0.23, 3.39], [8.29, 1.87, 3.34], [4.44, 4.25, 3.12], [7.1, 4.24, 0.35], [2.79, 3.62, 9.26], [1.64, 0.39, 9.8], [8.64, 9.82, 4.11], [8.85, 2.39, 8.94], [1.65, 8.18, 2.72], [1.48, 7.56, 9.5], [3.92, 7.94, 4.55], [1.72, 1.49, 4.13], [0.79, 3.79, 0.84]], "Zr": [[4.4, 3.4, 7.19], [4.34, 7.45, 9.97]]}}, "density": {"method": "The volume that VASP's r²SCAN gave after the learned potential's quench.", "known_error": "Against 31 measured amorphous metals it was 3% high on average, and its root-mean-square error in a change was 9%.", "g_per_cm3": 7.05}}